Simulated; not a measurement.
{"formula": "CsBr4", "space_group": "P2_1/c", "property": "electric field gradients and quadrupole couplings", "method": {"name": "r²SCAN+rVV10", "program": "dft", "known_error": "In our tests on 74 crystals, 83 quadrupole couplings of various elements lay typically 10% from the measured ones, and within 25% four times in five, though small ones can be far off."}, "notes": ["The gradients are for atoms at rest. Vzz is the tensor's principal value of largest size. A coupling is the size of eQVzz/h, for the isotope's tabulated quadrupole moment Q (Stone, IAEA, INDC(NDS)-0833, 2021). A site's number counts its element's sites in the structure's order.", "The remaining notes are on the crystal's structure and ground state.", "The gap of a halide in r²SCAN+rVV10 is typically 25 to 35% too narrow, by our tests."], "caution": "Some of these results are doubtful; see the notes after them.", "structure": {"cell": {"a": 9.317, "b": 8.063, "c": 10.503, "beta": 114.1}, "sites": [["Cs", "4e", 0.2218, 0.1335, 0.3089], ["Br", "4e", 0.0505, 0.6376, 0.9961], ["Br", "4e", 0.1772, 0.5332, 0.4599], ["Br", "4e", 0.3772, 0.7064, 0.3922], ["Br", "4e", 0.4502, 0.1123, 0.6782]], "relaxed_in": "r²SCAN+rVV10", "starting_structure": "a guess, made by putting other elements into another crystal's structure, and relaxing or resizing it with learned potentials"}, "values": {"sites": {"Cs": {"Vzz_1e21_V_per_m2": -1.93, "asymmetry": 0.88, "isotope": "133Cs", "quadrupole_coupling_size_MHz": 0.16, "highest_NQR_line_MHz": 0.031}, "Br1": {"Vzz_1e21_V_per_m2": 91.6, "asymmetry": 0.04, "Vzz_axis": "towards a neighbouring Br", "isotope": "79Br", "quadrupole_coupling_size_MHz": 684, "highest_NQR_line_MHz": 342}, "Br2": {"Vzz_1e21_V_per_m2": 32.5, "asymmetry": 0.75, "Vzz_axis": "towards a neighbouring Br", "isotope": "79Br", "quadrupole_coupling_size_MHz": 243, "highest_NQR_line_MHz": 132}, "Br3": {"Vzz_1e21_V_per_m2": 109, "asymmetry": 0.01, "Vzz_axis": "towards a neighbouring Br", "isotope": "79Br", "quadrupole_coupling_size_MHz": 812, "highest_NQR_line_MHz": 406}, "Br4": {"Vzz_1e21_V_per_m2": 64.3, "asymmetry": 0.05, "Vzz_axis": "towards a neighbouring Br", "isotope": "79Br", "quadrupole_coupling_size_MHz": 480, "highest_NQR_line_MHz": 240}}}, "ground_state": {"method": "r²SCAN+rVV10", "program": "dft", "energy_above_hull_meV_per_atom": 0, "magnetic_order": "none"}, "notes_on_the_results": {"notes": ["By Löwdin's projections, Br1's p orbital along the axis of Vzz holds 1.17 electrons, and the two across it 1.92 each on average; Br3's p orbital along the axis of Vzz holds 1.07 electrons, and the two across it 1.94 each on average; Br4's p orbital along the axis of Vzz holds 1.35 electrons, and the two across it 1.90 each on average. These counts move charge from anions to cations, so they compare only between sites with like neighbours, and to about 0.03 electron. In our tests such counts followed large changes of a gradient, but not always those of about 10%.", "Where the asymmetry is near 1, Vzz's sign and axis say little."]}, "run_times": {"this_property": ["r²SCAN+rVV10 single point with electric field gradients (20 atoms, 60 k-points): 18 s on 16 vCPUs (Intel Xeon).", "r²SCAN+rVV10 single point (20 atoms, 60 k-points): 19 s on 16 vCPUs (Intel Xeon).", "Together these used 9.9 vCPU-minutes."]}}